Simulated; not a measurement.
{"formula": "SiC", "space_group": "R3m", "property": "self-trapping of a carrier as a small polaron", "of": {"carrier": "hole"}, "method": {"name": "r²SCAN supercell at one k-point, searched from several distortions in PBEsol, with the carrier's self-interaction avoided by taking its energy from an orbital of the distorted, neutral cell and its forces from a run with a twentieth of it", "program": "VASP 6.6.1, with our DFT code for the permittivities", "known_error": "In 34 cases in oxides and halides, of which only three were free holes, it agreed with measurement on whether a carrier traps itself."}, "notes": ["The supercell has 126 atoms, and its images lie 9.2 Å apart. In that cell, at one mean-value k-point, away from Γ, VASP relaxed three starting distortions with PBEsol, in which none bound the hole, and then the likeliest of them with r²SCAN. In r²SCAN, at that k-point, the undistorted cell's highest filled orbital is 84% on C and 16% on Si, counting only what lies within spheres about the atoms.", "Only a few of the crystal's bonds and sites were distorted, so a trap elsewhere isn't ruled out.", "The remaining notes are on the crystal's structure and ground state.", "The gap in r²SCAN is typically 20 to 30% too narrow, by our tests."], "values": {"trapping_energy_eV": 0.0}, "structure": {"cell": {"a": 3.079, "c": 52.864}, "sites": [["Si", "3a", 0, 0, 0], ["Si", "3a", 0, 0, 0.0953], ["Si", "3a", 0, 0, 0.2381], ["Si", "3a", 0, 0, 0.381], ["Si", "3a", 0, 0, 0.5238], ["Si", "3a", 0, 0, 0.6191], ["Si", "3a", 0, 0, 0.8095], ["C", "3a", 0, 0, 0.0357], ["C", "3a", 0, 0, 0.131], ["C", "3a", 0, 0, 0.2739], ["C", "3a", 0, 0, 0.4168], ["C", "3a", 0, 0, 0.5595], ["C", "3a", 0, 0, 0.6548], ["C", "3a", 0, 0, 0.8453]], "relaxed_in": "r²SCAN", "starting_structure": "a calculated one from the Materials Project"}, "ground_state": {"method": "r²SCAN", "program": "our DFT code", "energy_above_hull_meV_per_atom": 0, "magnetic_order": "none"}, "notes_on_the_results": {"notes": ["No self-trapped hole was found. From the likeliest starting structure it spread too far to count as localised in both functionals, even when the forces that it exerts on the atoms were artificially increased. So the trapping energy is given as 0. A large polaron, wider than the cell, isn't ruled out.", "A starting distortion around a single atom was calculated for C, and for no other element. A lower state may have been missed, since the starting structures covered three of the seven sites of C."]}, "run_times": {"this_property": ["Our DFT code, r²SCAN single point (14 atoms, 64 k-points): 6 s on 4 vCPUs (AMD EPYC).", "Our DFT code, r²SCAN DFPT Γ-point phonons, permittivity and Born charges with their ground state (14 atoms, 64 k-points, further k-points of its own for the field's response): 23 s on 16 vCPUs (AMD EPYC).", "pydefect, finite-size charge corrections, 4 runs: 4 to 6 s each on 4 vCPUs (AMD EPYC), summing to 21 s."]}}